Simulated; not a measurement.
{"what": "The passage of one He atom from the gas through monolayer 1H-MoS₂ with a vacancy of one Mo and three of its S neighbours (cut from the upper face).", "series": ["Gases through monolayer 1H-MoS₂ with a vacancy of one Mo and three of its S neighbours (cut from the upper face) (the gas changes)", "He through openings in monolayer 1H-MoS₂ (the opening changes)"], "method": "Plane-wave PAW DFT in VASP 6.6.1, with Gaussian smearing of 0.01 eV, and a correction of the energy for the cell's dipole. Structures, and every value that names no other method, are from r²SCAN+rVV10 on Γ alone, at its own lattice constant. Structures, paths and vibrations are on quicker settings (450 eV, coarser grids and softer datasets), and the values under energies are single points at 500 eV. At each minimum and top the next lower total moment was tried too. So was the next higher, if the free guest and the empty sheet have that much, if moments were opposed, or if the gap for turning a spin was under 1.2 eV. Where a low-lying state had two or more unpaired electrons on separate atoms, one start with those opposed was tried as well. The values of HSE06+D3(BJ), rev-vdW-DF2, RPBE+D3(0) are single points at those structures, from r²SCAN+rVV10's lowest spin state and any of another total within 0.4 eV, and not their own minima or saddles. HSE06's coarse exchange grid moves a helium atom's energy with its place, so each of its values counts from the lone atom at that same place. D3 is added by the library dftd3, with no three-body term. Each value under energies includes the change that r²SCAN+rVV10 gave on a shifted 2×2 k-mesh. The periodic cell is neutral, with one guest, and the sheet free-standing, with no substrate or field. Spin is collinear, with no spin–orbit coupling. Energies are static, with no zero-point or thermal terms, except where they say so.", "search": "The learned potential PET-MAD-S 1.6 proposed the structures. It relaxed the gas from 36 random places and turns within the sheet, each at a fixed height and within 2.0 Å of the defect's middle, and from ten above it. From 5 of the lowest of those in which the gas and the sheet stayed whole, it pulled the gas out to both sides, which gave 5 whole ways through. r²SCAN+rVV10 followed the lowest from end to end, by our own optimiser: each image was relaxed across the path, with a spring to its proposed place, and the saddles of any highest humps were then converged with no spring. A saddle's order was tested only in the gas's own vibrations. Minima were relaxed in r²SCAN+rVV10 with every atom free and the cell fixed. No way was tried on which the gas comes out in pieces or changes atoms with the sheet, and reactions weren't searched for, so a lower route or minimum may exist.", "lab_check": "This kind missed four of its five marks against measurements, in r²SCAN+rVV10, one of them only for want of two rates. The barriers out of bilayer silica's cage for Ar, Kr and Xe are 1% under, 11% over and 22% over those that we infer from release temperatures on Ru (Zhong et al., Adv. Funct. Mater. 29, 1806583), so their rise from Ar to Xe is 57% too steep. Ten wells on graphene are 19% deeper in all than values scaled from graphite's, and neon's twice as deep. Three wells' heights are within 4%. Of twelve measured limits on rates through perfect sheets, ten are met, and for two we have no rate. We found no measured barrier for a known vacancy, boundary or hole, so those are unchecked.", "known_errors": "The search can miss a lower path or minimum. Eight random cases were searched again, harder and from another seed: seven gave the same within 2 meV, and one a top 16% higher. In cells 1.8 times as large, three cases on graphene and h-BN had tops and wells within 7%. The other functionals are at the main one's lattice constant, so part of their spread is strain. In graphene and h-BN, RPBE gains about 0.8 eV for each Å by which the sheet's bonds lengthen in all, which can be most of a low barrier, and rev-vdW-DF2 a third of that. On the chalcogenides that turns the relaxations' noise into up to 0.01 eV, or all of helium's well. ", "definitions": "Energies count from the free, relaxed gas and the empty sheet, unless they say otherwise. The path runs from above the sheet to below it. A height is that of the gas's centre of mass over the sheet's middle plane, as that lies about the opening. A well is a minimum in which the gas is whole, and none of its atoms lies within 1.2 times their covalent radii's sum of one of the sheet's. A minimum that fails that test counts as bonded, but for a noble gas's. The energy that is simply called the well's is that of the lowest before the path's first hump, or where the faces are alike, of any deeper one after its last, whose mirror image would come first. One within the opening is any between the first and last humps, and can lie outside the sheet. The contacts are the shortest, and the tightest for the atoms' covalent radii, and needn't be whole shells. An element's widening is the mean move, away from the gas and within the sheet's plane, of its atom that is nearest to the gas and any up to 0.3 Å further.", "empty_sheet": {"cell": "Mo26S51", "lattice_constant_A": 3.176, "faces_are_alike": false, "widest_straight_channel_radius_to_the_nuclei_A": 1.73, "cell_moment_muB": 0, "gap_between_the_cells_levels_at_Γ_eV": {"r²SCAN+rVV10": 0.98, "HSE06+D3(BJ)": 1.43}, "about": "It was relaxed from the lowest form that an earlier search, in our DFT code, had found from starts near the plain cut. One whose atoms have hopped to other sites could be lower.", "largest_move_as_the_opening_relaxed_A": 2.44, "rebuilt": "The form that is used here has moved one S from a height of -1.6 to 0.8 Å."}, "free_gas": {"moment_muB": 0}, "energies": {"top_over_the_free_gas_eV": {"r²SCAN+rVV10": 2.04, "HSE06+D3(BJ)": 2.02, "rev-vdW-DF2": 1.92, "RPBE+D3(0)": 2.01}, "well_over_the_free_gas_eV": {"r²SCAN+rVV10": -0.02, "HSE06+D3(BJ)": -0.042, "rev-vdW-DF2": -0.024, "RPBE+D3(0)": -0.028}, "top_over_the_well_eV": {"r²SCAN+rVV10": 2.06, "HSE06+D3(BJ)": 2.06, "rev-vdW-DF2": 1.94, "RPBE+D3(0)": 2.03}}, "agreement": {"top_over_the_free_gas": "The 4 functionals span 0.12 eV (6% of r²SCAN+rVV10's value), and agree on the sign.", "well_over_the_free_gas": "The 4 functionals span 0.022 eV (110% of r²SCAN+rVV10's value), and agree on the sign."}, "the_gas's_vibrations_per_cm": {"about": "Harmonic, with the sheet held still, and negative where imaginary. Those under about 100 are within the noise.", "at_the_top": [538, 756], "along_the_path": -322}, "what_zero_point_energy_would_add_to_the_top_eV": 0.08, "rates": {"about": "Passages a second through one opening, from the gas at 1 bar, by harmonic transition-state theory with no tunnelling: the prefactor times exp(−top/kT). The prefactor has the ideal gas's free energy, and its vibrations and zero-point energy, free and at the top, with the sheet held still and soft or imaginary modes taken as at least 50 cm⁻¹. It counts one saddle, however many alike there are, and assumes that the opening is empty, so it's rough, by a factor of ten or more. A method whose rate would exceed that at which the gas arrives at the channel is left out.", "at_25_C": {"the_gas's_entropy_J_per_mol_K": 126, "log10_of_arrivals_per_s": 8.9, "log10_of_the_prefactor_per_s": 6.0, "log10_of_the_rate_per_s": {"r²SCAN+rVV10": -28.5, "HSE06+D3(BJ)": -28.2, "rev-vdW-DF2": -26.5, "RPBE+D3(0)": -28.0}, "spread_in_decades": 2.0}, "at_400_C": {"the_gas's_entropy_J_per_mol_K": 143, "log10_of_arrivals_per_s": 8.7, "log10_of_the_prefactor_per_s": 6.4, "log10_of_the_rate_per_s": {"r²SCAN+rVV10": -8.9, "HSE06+D3(BJ)": -8.7, "rev-vdW-DF2": -8.0, "RPBE+D3(0)": -8.6}, "spread_in_decades": 0.9}}, "well_before_the_top": {"height_A": 3.4, "from_the_axis_A": 1.83, "closest_contacts_A": ["He to Mo 4.03", "He to Mo 4.14", "He to S 3.66", "He to S 3.68", "He to S 3.70", "He to S 3.71"], "bader_charge_e": -0.01, "largest_move_of_a_sheet_atom_A": 0.01, "cell_moment_muB": 0, "gap_between_the_cells_levels_at_Γ_eV": {"r²SCAN+rVV10": 0.99, "HSE06+D3(BJ)": 1.44}}, "top_of_the_path": {"height_A": -0.42, "from_the_axis_A": 0.22, "closest_contacts_A": ["He to S 2.24", "He to S 2.24", "He to S 2.24", "He to Mo 3.06", "He to Mo 3.06"], "bader_charge_e": -0.06, "widening_A": {"S": 0.26, "Mo": 0.03}, "largest_move_of_a_sheet_atom_A": 0.61, "cell_moment_muB": {"r²SCAN+rVV10": 0.0, "HSE06+D3(BJ)": 2.0, "rev-vdW-DF2": 0.0, "RPBE+D3(0)": 0.0}, "largest_opposed_moments_in_the_atoms'_spheres_muB": {"HSE06+D3(BJ)": [0.77, -0.57]}, "gap_between_the_cells_levels_at_Γ_eV": {"r²SCAN+rVV10": 0.51, "HSE06+D3(BJ)": 0.75}, "energy_of_deforming_the_sheet_alone_eV": 0.79}, "path": {"about": "In r²SCAN+rVV10 on the quicker settings and the coarser mesh, with the smearing's entropy. Here energies count from the first image, in which the gas is already near the sheet, at about -0.01 eV from the free gas. The images include the saddles that were climbed. The others are only roughly relaxed, on springs, and can lie a few per cent over those. Of two humps that mirror each other only one was climbed. ", "images_height_A": [3.75, 3.22, 2.71, 2.24, 1.69, 1.16, 0.69, 0.29, -0.11, -0.42, -0.93, -1.32, -1.76, -2.26, -2.76, -3.24, -3.76, -4.3], "images_eV": [0.0, 0.0, 0.04, 0.13, 0.28, 0.53, 0.94, 1.47, 1.92, 2.05, 1.75, 1.2, 0.61, 0.22, 0.05, 0.0, -0.01, -0.01], "saddles": [{"height_A": -0.42, "eV": 2.05}]}, "structures": {"about": "Cartesian positions in Å, from r²SCAN+rVV10, of the guest and then of 24 of the sheet's atoms about its way.", "cell": [[14.29, 8.25, 0.0], [-14.29, 8.25, 0.0], [0.0, 0.0, 17.0]], "empty": ["Mo 3.17 0.05 -0.02", "S 4.70 -0.86 1.54", "S 4.72 -0.91 -1.57", "S -3.02 1.74 1.44", "S -3.20 1.85 -1.70", "S 1.17 -0.68 0.84", "Mo -1.60 2.76 -0.20", "S 0.07 1.60 -1.21", "S -1.56 4.50 1.46", "Mo 1.65 2.79 -0.08", "S 3.13 1.86 1.54", "S 3.20 1.81 -1.62", "S 1.57 4.57 1.51", "Mo -1.59 -2.82 -0.08", "S -0.04 -3.64 1.54", "S 0.04 -3.68 -1.62", "Mo 1.54 -2.77 -0.02", "S 3.09 -3.65 1.54", "S 3.15 -3.63 -1.57", "S -3.17 -3.64 1.51", "S -3.14 -3.71 -1.63", "S -4.68 -0.89 1.46", "Mo -3.19 0.00 -0.20", "S -1.35 -0.86 -1.21"], "well_before_the_top": ["He -1.57 -0.95 3.49", "Mo 3.17 0.05 -0.02", "S 4.71 -0.86 1.54", "S 4.72 -0.91 -1.57", "S -3.02 1.74 1.44", "S -3.20 1.85 -1.70", "S 1.17 -0.68 0.83", "Mo -1.60 2.77 -0.19", "S 0.07 1.60 -1.20", "S -1.57 4.50 1.46", "Mo 1.65 2.79 -0.08", "S 3.14 1.86 1.54", "S 3.20 1.81 -1.62", "S 1.57 4.57 1.51", "Mo -1.59 -2.82 -0.08", "S -0.04 -3.65 1.54", "S 0.04 -3.68 -1.62", "Mo 1.54 -2.77 -0.02", "S 3.09 -3.65 1.54", "S 3.15 -3.63 -1.57", "S -3.17 -3.64 1.51", "S -3.14 -3.71 -1.63", "S -4.68 -0.89 1.46", "Mo -3.19 0.00 -0.20", "S -1.35 -0.86 -1.21"], "top_of_the_path": ["He 0.19 -0.11 -0.34", "Mo 3.22 -0.02 0.10", "S 4.79 -0.87 1.63", "S 4.73 -0.94 -1.51", "S -2.98 1.72 1.36", "S -3.23 1.87 -1.76", "S 1.48 -0.85 1.34", "Mo -1.60 2.81 -0.28", "S 0.04 1.81 -1.48", "S -1.56 4.50 1.42", "Mo 1.60 2.82 -0.12", "S 3.09 1.89 1.54", "S 3.18 1.73 -1.57", "S 1.54 4.57 1.49", "Mo -1.64 -2.79 -0.13", "S -0.09 -3.62 1.54", "S 0.09 -3.61 -1.57", "Mo 1.63 -2.78 0.10", "S 3.15 -3.71 1.63", "S 3.18 -3.62 -1.51", "S -3.19 -3.62 1.49", "S -3.16 -3.73 -1.66", "S -4.67 -0.90 1.41", "Mo -3.24 -0.02 -0.29", "S -1.55 -0.94 -1.49"]}, "run_times": ["r²SCAN+rVV10 relaxations of the perfect sheet's unit in VASP, at eight lattice constants (3 atoms): 1,317 s on 8 vCPUs (AMD EPYC).", "r²SCAN+rVV10 relaxation in VASP, with any trials of other spin states, 5 runs (77 to 78 atoms): 668 to 1,826 s each on 32 vCPUs (AMD EPYC, Intel Xeon).", "a search for resting places and paths, by the learned potential PET-MAD-S 1.6 (78 atoms): 655 s on 8 vCPUs (AMD EPYC).", "r²SCAN+rVV10 relaxation of one image across its path, in VASP, 18 runs (78 atoms): 502 to 1,887 s each on 16 vCPUs (AMD EPYC, Intel Xeon).", "r²SCAN+rVV10 search for a saddle in VASP, with the guest's vibrations and any trials of other spin states there (78 atoms): 2,468 s on 32 vCPUs (AMD EPYC).", "single points in VASP, with any trials of other spin states, by r²SCAN+rVV10, rev-vdW-DF2, RPBE+D3(0), 3 runs (77 to 78 atoms): 5,140 to 12,797 s each on 16 vCPUs (AMD EPYC, Intel Xeon).", "single points in VASP, with any trials of other spin states, by r²SCAN+rVV10, HSE06+D3(BJ), 3 runs (77 to 78 atoms): 2,156 to 15,356 s each on 32 vCPUs (AMD EPYC).", "single points in VASP, with any trials of other spin states, by r²SCAN+rVV10, HSE06+D3(BJ), 3 runs (1 atoms): 92 to 156 s each on 8 vCPUs (AMD EPYC).", "single points in VASP, with any trials of other spin states, by r²SCAN+rVV10 (77 atoms): 5,648 s on 16 vCPUs (AMD EPYC).", "single points in VASP, with any trials of other spin states, by r²SCAN+rVV10, rev-vdW-DF2, RPBE+D3(0) (1 atoms): 272 s on 8 vCPUs (AMD EPYC).", "single points in VASP, with any trials of other spin states, by r²SCAN+rVV10 (1 atoms): 49 s on 8 vCPUs (AMD EPYC)."]}